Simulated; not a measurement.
{"formula": "Bi5O7F", "space_group": "C2/m", "property": "spin–orbit splittings at the band edges", "method": {"name": "r²SCAN with spin–orbit coupling", "program": "dft", "known_error": "In our tests on 11 semiconductors with no atom heavier than tellurium, r²SCAN's split-off energies were typically 5% under the measured ones (in Carrier and Wei, arXiv:cond-mat/0403409), while its gaps are usually too narrow, and its spin splittings have had only one test against measurement (Sakano et al., arXiv:1205.3005)."}, "notes": ["The bands, and so the gap, were made self-consistent with spin–orbit coupling, with no atom moved.", "The crystal has an inversion, which with time reversal keeps every level twofold, so no band's spins are split.", "Coordinates of k are in the reciprocal axes of the conventional cell.", "The remaining notes are on the crystal's structure and ground state.", "Without spin–orbit coupling, a wide gap in r²SCAN+rVV10 of an oxide of Bi is typically within about 10% of the measured edge of absorption.", "With spin–orbit coupling a gap in r²SCAN+rVV10 is usually too narrow, so it needn't be nearer the real one than the gap without."], "values": {"r²SCAN_gap_without_the_coupling_eV": 2.6, "r²SCAN_gap_with_the_coupling_eV": 2.48, "valence_top_at": "near k = (0.17, 0.39, −0.5)", "conduction_bottom_at": "near k = (0.17, 0, 0.12)", "valence_spin_splitting_meV": 0, "valence_spin_splitting_coefficient_α_eV_Å": 0, "conduction_spin_splitting_meV": 0, "conduction_spin_splitting_coefficient_α_eV_Å": 0}, "structure": {"cell": {"a": 18.695, "b": 4.048, "c": 13.233, "beta": 117.39}, "sites": [["Bi", "4i", 0.0196, 0, 0.2698], ["Bi", "4i", 0.1095, 0, 0.071], ["Bi", "4i", 0.2139, 0, 0.8522], ["Bi", "4i", 0.2902, 0, 0.6444], ["Bi", "4i", 0.3991, 0, 0.4705], ["O", "4i", 0.0669, 0, 0.4501], ["O", "4i", 0.1258, 0, 0.2455], ["O", "4i", 0.1792, 0, 0.6779], ["O", "4i", 0.2308, 0, 0.085], ["O", "4i", 0.2807, 0, 0.4524], ["O", "4i", 0.333, 0, 0.8639], ["O", "4i", 0.4331, 0, 0.6604], ["F", "4i", 0.4646, 0, 0.0937]], "relaxed_in": "r²SCAN+rVV10", "starting_structure": "a calculated one from the Alexandria database"}, "ground_state": {"method": "r²SCAN+rVV10", "program": "dft", "energy_above_hull_meV_per_atom": 72, "magnetic_order": "none"}, "notes_on_the_results": {"notes": ["Without the coupling, neither edge is a threefold level that lies clear of the other bands, so no split-off energy is given.", "The remaining notes are on the crystal's structure and ground state.", "Another structure of this formula, one from the Materials Project in space group Ibca, lies 26 meV per atom below the crystal."]}, "run_times": {"this_property": ["r²SCAN single point (26 atoms, 24 k-points): 30 s on 4 vCPUs (Intel Xeon).", "r²SCAN single point (26 atoms, 108 k-points): 8 s on 16 vCPUs (AMD EPYC).", "r²SCAN single point with band energies, 2 runs (26 atoms, 24 k-points): 17 s (bands at 64 k-points) and 20 s (bands at 41 k-points) on 16 vCPUs (Intel Xeon).", "r²SCAN+SOC single point with band energies (26 atoms, 24 k-points, with a search for the band edges over many further k-points): 17 s on 16 vCPUs (AMD EPYC).", "Together these used 19 vCPU-minutes."]}}